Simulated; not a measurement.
{"formula": "MnCo4Zn", "space_group": "C2/m", "property": "magnetic ground state among collinear orders", "method": {"name": "r²SCAN", "program": "dft", "known_error": "On metals of V to Ni other than oxides and halides in our tests, it told rightly whether a magnet has a net moment or is an antiferromagnet in 82 of 96, made strong magnets' net moments 14% too large on average, and gave moments to 13 of 22 that have no magnetic order. Its competing phases and elements may have used any of our builds. Put on one zero, their energies agreed within 0.13 meV per atom in nine of ten, but about one magnetic run in fifty ended in another state."}, "notes": ["The moments are spins alone, and a site's is that within a sphere whose radius is about 0.4 of its atom's shortest bond.", "A label such as Co1 counts that element's sites, in the structure's order.", "Moments that are too large can reverse the polarisation's sign, as they do in iron.", "r²SCAN puts the magnetic metals Cr, Fe and Co too low in energy beside many of their compounds, so one that has been made can seem unstable, most of all where that element is among its competing phases.", "In our tests r²SCAN made most magnetic metals' net moments too large, a few by over half. A weak moment can be several times too large, and even a large one may not be real."], "caution": "Some of these results are doubtful; see the notes after them.", "structure": {"cell": {"a": 9.174, "b": 2.856, "c": 5.641, "beta": 107.81}, "sites": [["Mn", "2a", 0, 0, 0], ["Co", "4i", 0.3216, 0, 0.1606], ["Co", "4i", 0.3228, 0, 0.6618], ["Zn", "2c", 0, 0, 0.5]], "relaxed_in": "r²SCAN", "starting_structure": "a calculated one from the Alexandria database"}, "values": {"magnetic_order": "ferromagnetic", "kind_of_order_is_decided_in_this_method": true, "net_moment_μB_per_formula_unit": 10.62, "magnetisation_T": 1.76, "site_moments_μB": {"Mn": 3.44, "Co1": 1.96, "Co2": 1.92, "Zn": -0.07}, "spin_polarisation_at_fermi_level_percent": -49, "list_of_orders": [{"order": "parallel spins", "energy_meV_per_magnetic_atom": 0}, {"order": "spins opposed in none of the Co1–Co1 pairs at 2.37 Å, none of the Co1–Co2 pairs at 2.37 Å, all of the Co2–Co2 pairs at 2.38 Å and none of the Co2–Mn pairs at 2.53 Å", "energy_meV_per_magnetic_atom": 90}, {"order": "spins opposed in none of the Co1–Co1 pairs at 2.37 Å, half of the Co1–Co2 pairs at 2.37 Å, none of the Co2–Co2 pairs at 2.38 Å and none of the Co2–Mn pairs at 2.53 Å", "energy_meV_per_magnetic_atom": 157}, {"order": "spins opposed in all of the Co1–Co1 pairs at 2.37 Å, none of the Co1–Co2 pairs at 2.37 Å, none of the Co2–Co2 pairs at 2.38 Å and none of the Co2–Mn pairs at 2.53 Å", "energy_meV_per_magnetic_atom": 209}, {"order": "Co opposed to Mn (spins opposed in none of the Co1–Co1 pairs at 2.37 Å, none of the Co1–Co2 pairs at 2.37 Å, none of the Co2–Co2 pairs at 2.38 Å and all of the Co2–Mn pairs at 2.53 Å)", "energy_meV_per_magnetic_atom": 220}]}, "ground_state": {"method": "r²SCAN", "program": "dft", "energy_above_hull_meV_per_atom": 38}, "notes_on_the_results": {"notes": ["By their coarse meshes of k-points, the list's energies can be several meV off.", "The polarisation is averaged over about 0.1 eV, and is negative since it favours the minority spin.", "The crystal's relaxation moved far from the starting structure.", "This is the lowest state found from 30 collinear starts. The list's distances and energies, per Mn or Co atom, are from rougher runs with fewer k-points, on the structure relaxed from parallel spins. With the two compared states relaxed and with the full k-points, the best other state lies 81 meV per Mn or Co atom higher. The list leaves out further states, from +226 up."]}}